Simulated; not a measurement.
{"formula": "SrCa3Ni", "space_group": "P-1", "property": "Bader charges", "method": {"name": "r²SCAN+rVV10, with Bader's analysis of the density", "program": "our DFT code", "known_error": "In our tests on over 100 crystals, our DFT code's and VASP's mean charges of an element differed by 0.01 e in the median, and by about 0.3 e at most, in perchlorates, where our DFT code's match a calculation with all the electrons."}, "notes": ["Sites are numbered by element in the order of the structure's list, and are given only where an element's atoms differ by 0.05 e or more.", "A Bader charge is not an oxidation state: in a salt it's usually smaller, and in an alloy it also counts how the atoms share the space.", "Our own script averages the atoms' charges, and gives any maximum of the density on a bond between two like atoms of a non-metal or metalloid to those atoms.", "Electrons between the atoms, as in an electride, count as an atom's unless the density has a maximum there."], "caution": "The crystal's structure or ground state is in some doubt; see the notes after the results.", "values": {"mean_charges_e": {"Sr": 0.96, "Ca": 0.5, "Ni": -2.45}, "charges_of_unlike_sites_e": {"Ca1": 0.44, "Ca2": 0.3, "Ca3": 0.75}, "mean_basin_volumes_Å3": {"Sr": 30.3, "Ca": 33.9, "Ni": 46.9}}, "structure": {"cell": {"a": 6.704, "b": 7.147, "c": 7.811, "alpha": 100.65, "beta": 101.85, "gamma": 93.67}, "sites": [["Sr", "2i", 0.231, 0.0982, 0.3646], ["Ca", "2i", 0.2126, 0.5772, 0.1785], ["Ca", "2i", 0.2475, 0.6247, 0.7001], ["Ca", "2i", 0.3079, 0.1482, 0.8919], ["Ni", "2i", 0.0484, 0.8446, 0.9652]], "relaxed_in": "r²SCAN+rVV10", "starting_structure": "a calculated one from the Alexandria database"}, "ground_state": {"method": "r²SCAN+rVV10", "program": "our DFT code", "energy_above_hull_meV_per_atom": 43, "magnetic_order": "ferromagnetic", "kind_of_order_is_decided_in_this_method": false}, "notes_on_the_results": {"notes": ["The remaining notes are on the crystal's structure and ground state.", "The magnetic order is undecided, since the lowest states are too close to rank with confidence. DFT often gives a metal weak moments that the real one lacks, so this one's may not be real."]}, "run_times": {"this_property": ["Our DFT code, r²SCAN+rVV10 single point with Bader charges (10 atoms, 280 k-points, spin-polarised): 3.2 min on 16 vCPUs (AMD EPYC)."]}}